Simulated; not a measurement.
{"formula": "Ba2CuAu3As4", "space_group": "P-4m2", "property": "electric field gradients and quadrupole couplings", "method": {"name": "r²SCAN", "program": "dft", "known_error": "These runs use's own PAW data, which differ from the ground state's."}, "notes": ["The gradients are for atoms at rest. Vzz is the tensor's principal value of largest size. A coupling is the size of eQVzz/h, for the isotope's tabulated quadrupole moment Q (Stone, IAEA, INDC(NDS)-0833, 2021). A site's number counts its element's sites in the structure's order.", "Spin–orbit coupling is left out, which can move the gradients at and beside Au. In our tests it moved some heavy elements' by next to nothing, and Bi's in Bi₂Se₃ by over half."], "caution": "Some of these results are doubtful; see the notes after them.", "structure": {"cell": {"a": 4.659, "c": 10.391}, "sites": [["Ba", "2g", 0, 0.5, 0.2468], ["Cu", "1a", 0, 0, 0], ["Au", "1b", 0.5, 0.5, 0], ["Au", "2g", 0, 0.5, 0.6221], ["As", "1c", 0.5, 0.5, 0.5], ["As", "1d", 0, 0, 0.5], ["As", "2g", 0, 0.5, 0.8761]], "relaxed_in": "r²SCAN", "starting_structure": "a calculated one from the Alexandria database"}, "values": {"sites": {"Ba": {"Vzz_1e21_V_per_m2": -0.85, "asymmetry": 0.41, "isotope": "137Ba", "quadrupole_coupling_size_MHz": 4.85, "highest_NQR_line_MHz": 2.49}, "Cu": {"Vzz_1e21_V_per_m2": 0.84, "asymmetry": 0.0, "isotope": "63Cu", "quadrupole_coupling_size_MHz": 4.48, "highest_NQR_line_MHz": 2.24}, "Au1": {"Vzz_1e21_V_per_m2": 2.63, "asymmetry": 0.0, "Vzz_axis": "along c", "isotope": "197Au", "quadrupole_coupling_size_MHz": 34.8, "highest_NQR_line_MHz": 17.4}, "Au2": {"Vzz_1e21_V_per_m2": -6.45, "asymmetry": 0.04, "Vzz_axis": "along c (towards a neighbouring As)", "isotope": "197Au", "quadrupole_coupling_size_MHz": 85.3, "highest_NQR_line_MHz": 42.6}, "As1": {"Vzz_1e21_V_per_m2": -14.7, "asymmetry": 0.0, "isotope": "75As", "quadrupole_coupling_size_MHz": 110, "highest_NQR_line_MHz": 55.1}, "As2": {"Vzz_1e21_V_per_m2": -15.2, "asymmetry": 0.0, "isotope": "75As", "quadrupole_coupling_size_MHz": 114, "highest_NQR_line_MHz": 57.2}, "As3": {"Vzz_1e21_V_per_m2": -7.62, "asymmetry": 0.33, "isotope": "75As", "quadrupole_coupling_size_MHz": 57.3, "highest_NQR_line_MHz": 29.2}}}, "ground_state": {"method": "r²SCAN", "program": "dft", "energy_above_hull_meV_per_atom": 77, "magnetic_order": "none"}, "notes_on_the_results": {"notes": ["At Au2, a coarser mesh of k-points changes the gradient by 10%.", "By Löwdin's projections in the DFT code, Au1's d orbitals hold 9.65 electrons, and dxy + dx²−y² − (dxz + dyz)/2 − dz² is +0.01, with z along the axis of Vzz; Au2's d orbitals hold 9.56 electrons, and dxy + dx²−y² − (dxz + dyz)/2 − dz² is −0.03, with z along the axis of Vzz. These counts move charge from anions to cations, so they compare only between sites with like neighbours, and to about 0.03 electron. A positive imbalance makes Vzz more positive, but uneven p orbitals, which aren't counted, often outweigh it.", "The gradient at Au1 and Au2 is less sure than the known error says. Those of linear gold(I) were 11 to 38% too small, and those of square-planar gold(III) up to 1.9 mm/s off, most of all where the measured one is near zero.", "At Ba, Cu, As1, As2 and As3, a coarser mesh of k-points may change the gradient by up to a quarter, or by 0.04 × 10²¹ V/m² where it is small."]}, "run_times": {"this_property": ["r²SCAN single point with electric field gradients (10 atoms, 1,800 k-points): 7.3 min on 4 vCPUs (Intel Xeon).", "r²SCAN single point with electric field gradients on a coarser k-mesh as a check (10 atoms, 784 k-points): 80 s on 4 vCPUs (Intel Xeon).", "r²SCAN single point (10 atoms, 384 k-points): 64 s on 4 vCPUs (AMD EPYC).", "Together these used 39 vCPU-minutes."]}}